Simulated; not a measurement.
{"series": "Exchange of X in NiX2 with NH3, in the gas", "what_changes": "the ligand X", "about": "These values are gathered from the members' own records, and the series may have further members that aren't given here. A pair of members is compared in the methods that have both. The methods disagree on it if two put it in opposite orders, each by more than any stated margin, and it's otherwise too close to tell if one is within that margin. Signs are counted likewise. A percentage is null where the mean size is within the margin. Agreement between methods doesn't show that they're right.", "quantities": [{"quantity": "the reaction's enthalpy at 298 K, in kJ/mol", "methods_and_checks": ["Single points, in Gaussian bases, on PBE0-D3(BJ) structures, with shared vibrational and spin–orbit terms. CCSD(T) is in a triple-zeta basis, with MP2's correction to quadruple zeta. A member may never have been made. The check that follows covers only the members that are marked as within it. On 30 measured exchange enthalpies (nearly all the mean, per ligand, of replacing all of a centre's halides, methyls or hydrides with HF or water), ωB97M-V is off by a mean of 5 kJ/mol (11%), and passes the marks that were set beforehand."], "members": [{"member": "NiCp2 (X = Cp)", "note": "CCSD(T) is unsure for NiCp(NH2), whose T1 diagnostic is 0.046. Its own record has more doubts.", "ωB97M-V": 122.7, "PBE0-D3(BJ)": 121.0, "r²SCAN-D4": 127.0, "ωB97M(2)": 149.0, "CCSD(T)": 142.8}, {"member": "Ni(MeCp)2 (X = MeCp, methylcyclopentadienyl)", "note": "CCSD(T) is unsure for Ni(MeCp)(NH2), whose T1 diagnostic is 0.044.", "ωB97M-V": 121.4, "PBE0-D3(BJ)": 118.6, "r²SCAN-D4": 124.2, "ωB97M(2)": 148.1, "CCSD(T)": 143.2}, {"member": "Ni(EtCp)2 (X = EtCp, ethylcyclopentadienyl)", "ωB97M-V": 122.9, "PBE0-D3(BJ)": 119.4, "r²SCAN-D4": 124.3, "ωB97M(2)": 150.2}, {"member": "NiF2 (X = F)", "note": "The DFT code warned of NiF2 in CCSD(T) (reference not lowest), so that method's value is less sure. CCSD(T) is unsure for NiF(NH2), whose T1 diagnostic is 0.040.", "ωB97M-V": 36.6, "PBE0-D3(BJ)": 29.5, "r²SCAN-D4": 33.5, "ωB97M(2)": 29.2, "CCSD(T)": 35.4}, {"member": "NiCl2 (X = Cl)", "note": "The DFT code warned of NiCl2 in CCSD(T) (reference not lowest), so that method's value is less sure. CCSD(T) is unsure for NiCl(NH2), whose T1 diagnostic is 0.043. Its own record has more doubts.", "ωB97M-V": 83.2, "PBE0-D3(BJ)": 81.6, "r²SCAN-D4": 83.8, "ωB97M(2)": 75.7, "CCSD(T)": 78.1}, {"member": "NiBr2 (X = Br)", "note": "The DFT code warned of NiBr2 in CCSD(T) (reference not lowest), so that method's value is less sure. The DFT code warned of NiBr(NH2) in CCSD(T) (large singles), so that method's value is less sure.", "ωB97M-V": 95.2, "PBE0-D3(BJ)": 96.7, "r²SCAN-D4": 99.2, "ωB97M(2)": 93.8, "CCSD(T)": 91.5}, {"member": "NiI2 (X = I)", "note": "The DFT code warned of NiI2 in CCSD(T) (reference not lowest), so that method's value is less sure. The DFT code warned of NiI(NH2) in CCSD(T) (large singles), so that method's value is less sure.", "ωB97M-V": 100.2, "PBE0-D3(BJ)": 106.5, "r²SCAN-D4": 111.9, "ωB97M(2)": 105.1, "CCSD(T)": 100.3}, {"member": "Ni(acac)2 (X = acac, acetylacetonato)", "note": "In ωB97M-V, Ni(acac)2 is a mixture of spins (⟨S²⟩ is 0.19, against 0.00 for a pure singlet), and its energy isn't corrected for that. In ωB97M-V the triplet of Ni(acac)2 is only 4 kJ/mol higher, which is too little to be sure of its spin. Its own record has more doubts. ", "ωB97M-V": 126.6, "PBE0-D3(BJ)": 116.0, "r²SCAN-D4": 135.4, "ωB97M(2)": 158.2, "CCSD(T)": 145.2}, {"member": "Ni(dmap)2 (X = dmap, 1-dimethylamino-2-propoxo)", "note": "ωB97M-V's reaction energy is 33 kJ/mol below CCSD(T)'s 152 (both electronic), so the main value is unsure. In ωB97M-V the triplet of Ni(dmap)2 is only 16 kJ/mol higher, which is too little to be sure of its spin. Its own record has more doubts.", "ωB97M-V": 116.0, "PBE0-D3(BJ)": 99.1, "r²SCAN-D4": 119.2, "ωB97M(2)": 167.1, "CCSD(T)": 149.3}, {"member": "Ni(dmamp)2 (X = dmamp, 1-dimethylamino-2-methyl-2-propoxo)", "note": "The reaction energy by ωB97M(2) lies 50 kJ/mol outside the range of ωB97M-V, PBE0-D3(BJ) and r²SCAN-D4. Either side may be wrong, as where one determinant describes a species badly. In ωB97M-V the triplet of Ni(dmamp)2 is only 19 kJ/mol higher, which is too little to be sure of its spin. Its own record has more doubts.", "ωB97M-V": 118.5, "PBE0-D3(BJ)": 100.4, "r²SCAN-D4": 120.6, "ωB97M(2)": 170.1}], "agreement": {"margin": 4.0, "all methods": {"on_each_member's_sign": {"agree": 10, "disagree": 0}, "on_each_pair's_order": {"agree": 26, "disagree": 11, "too_close_to_tell": 8}}, "PBE0-D3(BJ) against ωB97M-V": {"on_each_member's_sign": {"agree": 10, "disagree": 0}, "on_each_pair's_order": {"agree": 33, "disagree": 2, "too_close_to_tell": 10}, "mean_difference": -5.45, "mean_absolute_difference_as_percent_of_the_mean_size": 6.7, "mean_absolute_difference_in_changes_between_members_as_percent_of_their_mean_size": 31.8}, "r²SCAN-D4 against ωB97M-V": {"on_each_member's_sign": {"agree": 10, "disagree": 0}, "on_each_pair's_order": {"agree": 37, "disagree": 0, "too_close_to_tell": 8}, "mean_difference": 3.58, "mean_absolute_difference_as_percent_of_the_mean_size": 4.0, "mean_absolute_difference_in_changes_between_members_as_percent_of_their_mean_size": 16.4}, "ωB97M(2) against ωB97M-V": {"on_each_member's_sign": {"agree": 10, "disagree": 0}, "on_each_pair's_order": {"agree": 31, "disagree": 7, "too_close_to_tell": 7}, "mean_difference": 20.3, "mean_absolute_difference_as_percent_of_the_mean_size": 22.6, "mean_absolute_difference_in_changes_between_members_as_percent_of_their_mean_size": 90.9}, "CCSD(T) against ωB97M-V": {"on_each_member's_sign": {"agree": 8, "disagree": 0}, "on_each_pair's_order": {"agree": 22, "disagree": 3, "too_close_to_tell": 3}, "mean_difference": 10.5, "mean_absolute_difference_as_percent_of_the_mean_size": 13.0, "mean_absolute_difference_in_changes_between_members_as_percent_of_their_mean_size": 51.9}}}, {"quantity": "the saddle point's enthalpy over the separate reactants at 298 K, in kJ/mol", "methods_and_checks": ["Single points, in Gaussian bases, on PBE0-D3(BJ) structures, with shared vibrational and spin–orbit terms. CCSD(T) is in a triple-zeta basis, with MP2's correction to quadruple zeta. A member may never have been made. The check that follows covers only the members that are marked as within it. A check on 9 measured activation energies (of β-hydride elimination from alkyls of B, Al and Ga, and of the decay of SiH4, Si2H6 and GeH4) missed its marks, as only 5 gave a saddle in PBE0. With ωB97M-V added for such saddles, 9 of the same cases give one, and ωB97M-V is off by a mean of 10 kJ/mol (6.3%), and most on Si2H6, whose saddle lies under its products. Its changes between like molecules are 83% off, and too few are clear for a verdict. Any complex of the two reactants isn't calculated here. Where a Lewis acid meets a base such as NH3 or H2O, the barrier from their complex can be higher by 100 kJ/mol or more."], "members": [{"member": "NiCp2 (X = Cp)", "note": "CCSD(T) is unsure for NiCp(NH2), whose T1 diagnostic is 0.046. The DFT code warned of the saddle in CCSD(T) (large singles), so that method's value is less sure.", "ωB97M-V": 137.2, "PBE0-D3(BJ)": 124.5, "r²SCAN-D4": 124.6, "ωB97M(2)": 168.4, "CCSD(T)": 161.3}, {"member": "Ni(MeCp)2 (X = MeCp, methylcyclopentadienyl)", "note": "CCSD(T) is unsure for Ni(MeCp)(NH2), whose T1 diagnostic is 0.044.", "ωB97M-V": 131.2, "PBE0-D3(BJ)": 119.9, "r²SCAN-D4": 120.5, "ωB97M(2)": 165.1}, {"member": "Ni(EtCp)2 (X = EtCp, ethylcyclopentadienyl)", "ωB97M-V": 128.0, "PBE0-D3(BJ)": 114.8, "r²SCAN-D4": 113.5, "ωB97M(2)": 159.1}, {"member": "NiCl2 (X = Cl)", "note": "In enthalpy the saddle lies below the separate products, so parting those takes more than this barrier. The DFT code warned of NiCl2 in CCSD(T) (reference not lowest), so that method's value is less sure. CCSD(T) is unsure for the saddle, whose T1 diagnostic is 0.046. Its own record has more doubts.", "ωB97M-V": 71.7, "PBE0-D3(BJ)": 64.6, "r²SCAN-D4": 66.1, "ωB97M(2)": 68.6, "CCSD(T)": 67.2}, {"member": "NiBr2 (X = Br)", "note": "In enthalpy the saddle lies below the separate products, so parting those takes more than this barrier. The DFT code warned of NiBr2 in CCSD(T) (reference not lowest), so that method's value is less sure. Its own record has more doubts.", "ωB97M-V": 89.6, "PBE0-D3(BJ)": 75.4, "r²SCAN-D4": 74.7, "ωB97M(2)": 91.7}, {"member": "NiI2 (X = I)", "note": "In enthalpy the saddle lies below the separate products, so parting those takes more than this barrier. The DFT code warned of NiI2 in CCSD(T) (reference not lowest), so that method's value is less sure. Its own record has more doubts.", "ωB97M-V": 87.4, "PBE0-D3(BJ)": 84.6, "r²SCAN-D4": 84.4, "ωB97M(2)": 85.9, "CCSD(T)": 80.0}, {"member": "Ni(dmap)2 (X = dmap, 1-dimethylamino-2-propoxo)", "note": "PBE0-D3(BJ) gave no saddle here that could be followed down to both sides, so for this barrier the structures and vibrations of the saddle and the reactants are ωB97M-V's. The saddle is a singlet, and leads to products of that spin or to their complex. Reaching the triplet product needs a change of spin, and a saddle in that spin may lie lower. In enthalpy the saddle lies below the separate products, so parting those takes more than this barrier. ωB97M-V's reaction energy is 33 kJ/mol below CCSD(T)'s 152 (both electronic), so the main value is unsure. In ωB97M-V the triplet of Ni(dmap)2 is only 16 kJ/mol higher, which is too little to be sure of its spin. In ωB97M-V, the saddle is a mixture of spins (⟨S²⟩ is 0.67, against 0.00 for a pure singlet), and its energy isn't corrected for that. Its own record has more doubts.", "ωB97M-V": 69.1, "PBE0-D3(BJ)": 56.3, "r²SCAN-D4": 69.2, "ωB97M(2)": 106.6, "CCSD(T)": 95.9}, {"member": "Ni(dmamp)2 (X = dmamp, 1-dimethylamino-2-methyl-2-propoxo)", "note": "The saddle is a singlet, and leads to products of that spin or to their complex. Reaching the triplet product needs a change of spin, and a saddle in that spin may lie lower. In enthalpy the saddle lies below the separate products, so parting those takes more than this barrier. The reaction energy by ωB97M(2) lies 50 kJ/mol outside the range of ωB97M-V, PBE0-D3(BJ) and r²SCAN-D4. Either side may be wrong, as where one determinant describes a species badly. In ωB97M-V the triplet of Ni(dmamp)2 is only 19 kJ/mol higher, which is too little to be sure of its spin. In ωB97M-V, the saddle is a mixture of spins (⟨S²⟩ is 0.77, against 0.00 for a pure singlet), and its energy isn't corrected for that. Its own record has more doubts. ", "ωB97M-V": 78.2, "PBE0-D3(BJ)": 61.2, "r²SCAN-D4": 78.6, "ωB97M(2)": 120.0}], "agreement": {"margin": 4.0, "all methods": {"on_each_member's_sign": {"agree": 8, "disagree": 0}, "on_each_pair's_order": {"agree": 19, "disagree": 6, "too_close_to_tell": 3}}, "PBE0-D3(BJ) against ωB97M-V": {"on_each_member's_sign": {"agree": 8, "disagree": 0}, "on_each_pair's_order": {"agree": 24, "disagree": 0, "too_close_to_tell": 4}, "mean_difference": -11.4, "mean_absolute_difference_as_percent_of_the_mean_size": 11.5, "mean_absolute_difference_in_changes_between_members_as_percent_of_their_mean_size": 15.2}, "r²SCAN-D4 against ωB97M-V": {"on_each_member's_sign": {"agree": 8, "disagree": 0}, "on_each_pair's_order": {"agree": 24, "disagree": 0, "too_close_to_tell": 4}, "mean_difference": -7.6, "mean_absolute_difference_as_percent_of_the_mean_size": 7.8, "mean_absolute_difference_in_changes_between_members_as_percent_of_their_mean_size": 23.1}, "ωB97M(2) against ωB97M-V": {"on_each_member's_sign": {"agree": 8, "disagree": 0}, "on_each_pair's_order": {"agree": 20, "disagree": 4, "too_close_to_tell": 4}, "mean_difference": 21.6, "mean_absolute_difference_as_percent_of_the_mean_size": 23.0, "mean_absolute_difference_in_changes_between_members_as_percent_of_their_mean_size": 65.3}, "CCSD(T) against ωB97M-V": {"on_each_member's_sign": {"agree": 4, "disagree": 0}, "on_each_pair's_order": {"agree": 4, "disagree": 1, "too_close_to_tell": 1}, "mean_difference": 9.75, "mean_absolute_difference_as_percent_of_the_mean_size": 17.2, "mean_absolute_difference_in_changes_between_members_as_percent_of_their_mean_size": 59.6}}}]}